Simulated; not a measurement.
{"property": "adsorption energy", "adsorbate": "Cr(CO)6", "adsorbate_name": "hexacarbonylchromium", "adsorbate_formula": "C6CrO6", "surface": "bare monoclinic ZrO₂(-111)", "series": ["Adsorption of the metal carbonyls on bare monoclinic ZrO₂(-111), changing the metal", "Adsorption of Cr(CO)6 on bare oxides, changing the oxide"], "definition": "The energy of the slab with one adsorbate, less those of the relaxed clean slab and the free adsorbate, so that a negative one means binding. It has no zero-point, thermal or spin–orbit term.", "method": "Plane-wave PAW DFT, with a dipole correction and Gaussian smearing of 0.01 eV, extrapolated to none. r²SCAN+rVV10 relaxed the slabs at a cutoff of 570 eV with the Γ point. rev-vdW-DF2, RPBE-D3, HSE06-D3 and ωB97M-V are self-consistent single points on those structures, at 510 eV (570 for ωB97M-V). D3 is the dftd3 library's, with zero damping for RPBE and Becke–Johnson damping for HSE06. The free adsorbate is in a box, at Γ, relaxed from a conformer that the learned potential OrbMol chose. The DFT code's cutoffs are the middle of a smooth edge, and its single points have its search for lower electronic states. The slab's runs have no spin, and that with the adsorbate was tested for a magnetic state.", "slab": "The slab was cut from the bulk crystal, with 3 trilayers, of which the lowest is held. Its back is bare and relaxed. Its cell has 72 O and 36 Zr, and one adsorbate on one side, which is 0.75 per nm².", "search": "The learned potential PET-MAD with D3 and another learned potential proposed poses from 240 starts and 64 further moves. DFT took a few steps in 10 trials, and went on to relax 4. The search was for the whole molecule, and didn't look for its reactions, whose products may lie much lower. Starts were put in contact, so a barrier may lie between the gas and a structure here.", "known_errors": "Against 25 measured energies of small molecules on bare MgO, TiO₂ and ZnO, r²SCAN+rVV10 passed our check. It missed them by 0.12 eV on average (20% of their mean), always binding too strongly, and changes between like cases by 0.08 eV (23%). The other methods' errors in the energies were 9% in rev-vdW-DF2, 17% in RPBE-D3, 24% in HSE06-D3 and 19% in ωB97M-V. None of those adsorbates had Cr, so this case counts as unchecked. In 76 adsorptions of molecules on silicon and, less often, its oxide and nitride, mostly weak ones, the mean differences from our values corrected to CCSD(T) were 8% (0.05 eV) for r²SCAN+rVV10, 10% for rev-vdW-DF2, 12% for ωB97M-V, 15% for RPBE-D3 and 17% for HSE06-D3. In 70 random cases, two searches that were at least as thorough as this one differed by over 0.05 eV in five (by up to 1.2 eV, or about 50%), and in a sixth only one of them found a minimum with the molecule whole. So a lower structure is missed in a few per cent or more. In 25 cases, 1.3 to 2 times the area moved the energy by 0.02 eV on average (1%), and 0.19 at most. In 27 cases on nine crystalline faces, a slab half as thick again moved it by 0.01 eV on average (1%) and 0.08 at most, but on rutile TiO₂(110) the thickness moved it by up to 0.3 eV (12%).", "adsorption_energy_eV": {"r²SCAN+rVV10": -1.48, "rev-vdW-DF2": -1.06, "RPBE-D3": -0.59, "HSE06-D3": -1.56, "ωB97M-V": -1.29}, "agreement": "The 5 functionals agree on the sign. They span 0.97 eV, or 66% of r²SCAN+rVV10's value.", "log10_of_the_desorption_rate_per_s": {"about": "Only an estimate, which takes the binding energy for the barrier. Its prefactor of 1e16 per second is assumed, and could be off by two or three powers of ten. Each 0.1 eV of error in the energy is about another, and r²SCAN+rVV10 mostly binds too strongly, so the true rate is probably higher, and may lie outside the range. A reaction may come first.", "150 °C": {"r²SCAN+rVV10": -2, "range_over_the_functionals": [-3, 9]}, "300 °C": {"r²SCAN+rVV10": 3, "range_over_the_functionals": [2, 11]}}, "in_r²SCAN+rVV10": {"geometry": {"about": "A bond here is a distance within 0.4 Å of the sum of two covalent radii, or 0.3 Å with H.", "binding": "3 of its O are each bonded to 1 Zr of the surface; 1 of its C is bonded to 1 O of the surface.", "bonds_to_the_surface": {"adsorbate O (which had bonds to 1 C) to surface Zr (which had bonds to 6 O)": {"ang": [2.2, 2.43, 2.47], "bond_index_ICOBI": [0.46, 0.21, 0.2]}, "adsorbate C (which had bonds to 1 Cr and 1 O) to surface O (which had bonds to 2 Zr)": {"ang": [1.33], "bond_index_ICOBI": [1.17]}}, "height_of_its_lowest_O_over_the_outermost_O_ang": 0.88, "its_most_changed_bonds_free_and_adsorbed_ang": {"Cr–C": [[1.895, 2.056], [1.895, 1.806], [1.895, 1.825], [1.895, 1.935]], "C–O": [[1.142, 1.27], [1.142, 1.179], [1.142, 1.171], [1.142, 1.137]]}, "angles_free_and_adsorbed_deg": {"at its bonded C": [[180.0], [126.9]]}, "largest_move_in_the_slab_but_for_H_ang": {"Zr": 0.22}, "shortest_distance_to_its_periodic_images_ang": 7.37}, "parts_of_the_energy_eV": {"straining_the_slab": 1.62, "straining_the_adsorbate": 2.24, "joining_the_two_in_those_shapes": -5.34}, "rVV10's_term_within_the_whole_eV": -0.62, "bader_charges_e": {"net_on_the_adsorbate's_atoms": -0.21, "at_its_closest_bonds_before_and_after": {"adsorbate C (which had bonds to 1 Cr and 1 O)": [0.97, 1.3], "surface O (which had bonds to 2 Zr)": [-1.21, -1.31], "adsorbate O (which had bonds to 1 C)": [-1.18, -1.25], "surface Zr (which had bonds to 6 O)": [2.65, 2.69]}}, "dipole_of_the_free_adsorbate_debye": 0.0, "shift_of_the_vacuum_level_on_adsorption_eV": 0.55, "other_relaxed_structures": [{"binding": "3 of its O are each bonded to 1 Zr of the surface; 1 of its C is bonded to 1 O of the surface.", "closest_bonds": ["adsorbate O (which had bonds to 1 C) to surface Zr (which had bonds to 6 O), 2.21 Å", "adsorbate C (which had bonds to 1 Cr and 1 O) to surface O (which had bonds to 2 Zr), 1.32 Å"], "energy_from_the_same_zero_eV": -1.45}, {"binding": "2 of its O are each bonded to 1 Zr of the surface; 1 of its C is bonded to 1 O of the surface; 1 of its C is bonded to 1 Zr of the surface.", "closest_bonds": ["adsorbate O (which had bonds to 1 C) to surface Zr (which had bonds to 6 O), 2.24 Å", "adsorbate C (which had bonds to 1 Cr and 1 O) to surface O (which had bonds to 2 Zr), 1.33 Å"], "energy_from_the_same_zero_eV": -1.28}], "structure": {"about": "In Å, from the slab's nearest atom, with z along the outward normal.", "cell_ang": [[11.97, 0.0, 0.0], [-4.981, 11.115, 0.0], [0.0, 0.0, 30.0]], "adsorbate": ["Cr -0.03 -1.34 2.65", "C -1.12 -0.29 3.86", "O -1.78 0.29 4.58", "C -1.42 -2.28 1.92", "O -2.16 -2.88 1.24", "C 0.82 -2.49 1.55", "O 1.24 -3.32 0.82", "C 0.39 -2.43 4.13", "O 0.64 -3.11 5.01", "C -0.62 -0.03 1.17", "O -1.62 0.75 1.19", "C 1.48 -0.20 2.68", "O 2.39 0.49 2.56"], "nearest_atoms_of_the_slab": ["O 0.00 0.00 0.00", "Zr -1.82 1.03 -0.98", "Zr -2.33 -3.00 -1.19", "Zr 0.86 -4.24 -1.44", "O 2.85 -4.71 -0.75", "O -0.31 -2.39 -1.35", "O -2.90 -0.92 -0.71", "O -3.53 -4.61 -0.57", "O -2.87 2.88 -0.57", "O -0.39 2.58 -1.00", "O -1.06 -4.77 -1.00", "O 2.81 -0.88 -0.56", "O 2.08 -2.67 -2.23", "Zr 3.99 -2.79 -0.96", "Zr 1.03 -0.86 -1.67", "O -0.73 0.17 -2.52"]}}, "orbital_levels_from_the_vacuum_eV": {"about": "A thin slab's edges differ from a thick crystal's, and may be those of either face. An empty level within 1.2 eV of the vacuum is left out.", "r²SCAN+rVV10": {"clean_slab_over_the_whole_zone": {"highest_filled": -6.85, "lowest_empty": -2.74}, "free_adsorbate": {"highest_filled": -6.6, "lowest_empty": -2.26}, "with_the_adsorbate_on_the_mesh": {"highest_filled": -6.18, "lowest_empty": -3.27, "shares_of_those_on_the_adsorbate": [0.97, 0.02]}}, "HSE06": {"clean_slab_over_the_whole_zone": {"highest_filled": -7.54, "lowest_empty": -2.34}, "free_adsorbate": {"highest_filled": -7.08, "lowest_empty": -1.84}, "with_the_adsorbate_on_the_mesh": {"highest_filled": -6.68, "lowest_empty": -2.87, "shares_of_those_on_the_adsorbate": [0.97, 0.02]}}}, "runs_below": "They are those on the slab with its adsorbate, and any that ran out of memory. The references' had like inputs, and are left out with their warnings. The first steps were stopped after six on purpose, which the DFT code can call a failure.", "run_times": ["relaxations with a learned potential, and not DFT (121 atoms): 39 s on one shared H100.", "search for poses with the learned potential PET-MAD-S 1.6.0 and D3 (121 atoms): 1,969 s on 16 vCPUs (AMD EPYC).", "r²SCAN+rVV10 first steps from several poses in the DFT code, 3 runs (121 atoms): 205 to 1,061 s each on 8 vCPUs (AMD EPYC, Intel Xeon).", "r²SCAN+rVV10 relaxation, 4 runs (121 atoms): 234 to 771 s each on 8 vCPUs (AMD EPYC, Intel Xeon).", "r²SCAN+rVV10 single point, 3 runs (121 atoms): 392 to 827 s each on 8 vCPUs (AMD EPYC, Intel Xeon).", "rev-vdW-DF2 and RPBE single points (121 atoms): 216 s on 8 vCPUs (Intel Xeon).", "HSE06 single point (121 atoms): 560 s on 8 vCPUs (AMD EPYC).", "run in the DFT code that needed more memory: 2,121 s on 8 vCPUs (Intel Xeon).", "ωB97M-V single point (121 atoms): 1,671 s on 16 vCPUs (AMD EPYC)."]}